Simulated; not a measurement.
{"formula": "InPS4", "space_group": "I-4", "property": "band gap", "method": {"name": "HSE06, without phonons or spin–orbit coupling, but for the values that name the coupling", "program": "dft", "known_error": "In our tests on 150 semiconductors to which it gave 1 to 4 eV, HSE06 missed the measured gap by 0.3 eV on average, and was up to about 1 eV too narrow in ionic ones."}, "notes": ["Coordinates of k are in the reciprocal axes of the conventional cell."], "caution": "The crystal's structure or ground state is in some doubt; see the notes after the results.", "values": {"band_gap_eV": 3.49, "gap_type": "indirect", "valence_top_at": "zone-boundary point k = (0.5, 0.5, 0)", "conduction_bottom_at": "Γ", "least_direct_gap_eV": 3.61, "least_direct_gap_at": "zone-boundary point k = (0.5, 0.5, 0)", "band_gap_with_spin_orbit_eV": 3.5}, "measured": ["Measured: band gap 3.44 eV."], "structure": {"cell": {"a": 5.752, "c": 9.052}, "sites": [["In", "2a", 0, 0, 0], ["P", "2c", 0, 0.5, 0.25], ["S", "8g", 0.1952, 0.2685, 0.3693]], "relaxed_in": "r²SCAN", "starting_structure": "a measured one from the Crystallography Open Database"}, "ground_state": {"method": "r²SCAN", "program": "dft", "energy_above_hull_meV_per_atom": 0, "band_gap_eV": 2.86, "magnetic_order": "none"}, "notes_on_the_results": {"notes": ["The gap with spin–orbit coupling is HSE06's, plus the 0.01 eV that the coupling adds to the gap in r²SCAN on this structure.", "The remaining notes are on the crystal's structure and ground state.", "Learned potentials relaxed some other structures of this formula and put them higher, and DFT didn't calculate them, so one may still be lower."]}, "run_times": {"this_property": ["HSE06 single point with band energies (6 atoms, 4×4×4 k-mesh, bands at 1 k-point): 23 s on 16 vCPUs (AMD EPYC).", "r²SCAN+SOC single point with band energies (6 atoms, 4×4×4 k-mesh, with a search for the band edges): 33 s on 16 vCPUs (AMD EPYC).", "Together these used 15 vCPU-minutes.", "Of these, the runs added for a study of the band edges with spin–orbit coupling used 8.8 vCPU-minutes."]}}